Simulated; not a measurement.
{"formula": "C10H18Cl4CoN2O2", "space_group": "P-1", "property": "relaxed structure and formation energy", "method": {"name": "r²SCAN+rVV10", "program": "dft", "known_error": "On molecular and organic crystals with hydrogen in our tests, none with a Hubbard U, it put 14 formation energies 0.1 eV per atom below their measured enthalpies, and made volumes 5% too small, on average. Its competing phases and elements may have used any of our builds. Put on one zero, their energies agreed within 0.13 meV per atom in nine of ten, but about one magnetic run in fifty ended in another state."}, "notes": ["The hull is built from a list of measured and predicted phases of these elements, in the same method. Most of those were relaxed by a learned potential and then loosely by DFT, which in a few left the potential's cell as it was.", "In our tests the cohesive energies of 22 transition metals missed by 0.4 eV per atom on average, and a compound carries its elements' errors in proportion.", "The formation energy leaves out zero-point energy, which matters with so much hydrogen, and in our tests those of compounds rich in N–H bonds lay 0.06 to 0.19 eV per atom below their measured enthalpies.", "The cohesive energy is relative to free atoms, and not to free molecules.", "An organic compound can lie far above the hull and still keep, since its bonds change only over high barriers.", "The groups are judged by their atoms' distances, and leave out bonds to metals.", "A label such as N1 counts that element's sites, in the structure's order.", "Our list of phases has no other structure of this formula, so none was compared.", "Without a U, the gap in r²SCAN+rVV10 of a compound with moments on an open d shell can be several times too narrow.", "r²SCAN+rVV10 can choose the wrong magnetic order, or give one to a crystal that really has none."], "caution": "Some of these results are doubtful; see the notes after them.", "values": {"formation_energy_eV_per_atom": -0.408, "energy_above_hull_meV_per_atom": 138, "cohesive_energy_eV_per_atom": 4.32, "band_gap_eV": 2.21, "gap_is_direct": true, "least_direct_gap_eV": 2.21, "density_g_per_cm3": 1.71, "volume_Å3_per_atom": 10.48, "magnetic_order": "ferromagnetic", "kind_of_order_is_decided_in_this_method": false, "net_moment_μB_per_formula_unit": 3.0, "covalent_groups_of_non_metals_per_formula_unit": {"C10H16N2O": 1, "H2O": 1}, "dimensions_of_bonding": 0, "is_polar": false, "nearest_neighbours_Å": {"H–O": 0.97, "N–H": 1.03, "H–C": 1.08, "C–O": 1.35, "C–C": 1.39, "H–Cl": 2.13, "Co–Cl": 2.23}, "neighbours": {"N1": "1 H at 1.04 Å and 3 C (1 at 1.47, 1 at 1.50 and 1 at 1.51 Å)", "N2": "2 H at 1.03 and 1.04 Å (106° apart) and 2 C at 1.49 Å (C–N–C 111°)", "H1, H2, H4, H5, H6, H7, H8, H10, H12, H14, H17 and H18": "1 C at 1.08 to 1.09 Å", "H3": "1 N at 1.04 Å, facing 1 O at 1.83 Å (N–H···O 152°)", "H9": "1 N at 1.03 Å, facing 1 O at 2.27 Å (N–H···O 126°)", "H11": "1 N at 1.04 Å, facing 1 Cl at 2.13 Å (N–H···Cl 168°)", "H13 and H15": "1 O at 0.97 to 0.98 Å, facing 1 Cl at 2.17 to 2.23 Å (O–H···Cl 166 to 168°)", "H16": "1 O at 0.97 Å, facing 1 Cl at 2.33 Å (O–H···Cl 156°)", "Co": "4 Cl (1 at 2.23, 2 at 2.26 and 1 at 2.29 Å) [CoCl₄ tetrahedron, angles 106 to 114°]", "C1, C5, C7 and C10": "2 H at 1.09 Å (108 to 110° apart), 1 N at 1.49 to 1.51 Å and 1 C at 1.51 Å (N–C–C 110 to 111°)", "C2": "2 C at 1.39 Å and 1 N at 1.47 Å", "C3, C6, C8 and C9": "1 H at 1.08 to 1.09 Å and 2 C at 1.39 to 1.40 Å (C–C–C 119 to 120°)", "C4": "1 O at 1.35 Å and 2 C at 1.40 Å", "O1": "1 H at 0.98 Å and 1 C at 1.35 Å", "O2": "2 H at 0.97 Å (106° apart)", "Cl1": "1 Co at 2.23 Å", "Cl2, Cl3 and Cl4": "1 H at 2.13 to 2.23 Å (bonded to another atom) and 1 Co at 2.26 to 2.29 Å"}, "lowest_mixture_of_other_formulas": [{"formula": "NH4Cl", "space_group": "P-43m", "share_of_atoms": 0.324, "formation_energy_eV_per_atom": -0.706, "structure_is_from": "the Materials Project"}, {"formula": "C", "share_of_atoms": 0.23}, {"formula": "CH4", "space_group": "I-43m", "share_of_atoms": 0.203, "formation_energy_eV_per_atom": -0.258, "structure_is_from": "the Materials Project"}, {"formula": "CoCl2·H2O", "space_group": "P2_1/c", "share_of_atoms": 0.13, "formation_energy_eV_per_atom": -1.086}, {"formula": "CoCl2·6H2O", "space_group": "C2/m", "share_of_atoms": 0.114, "formation_energy_eV_per_atom": -1.086, "structure_is_from": "the Materials Project"}], "energy_above_that_mixture_meV_per_atom": 138}, "structure": {"cell": {"a": 7.318, "b": 7.877, "c": 13.708, "alpha": 91.84, "beta": 96.13, "gamma": 98.69}, "sites": [["N", "2i", 0.1335, 0.2533, 0.2058], ["N", "2i", 0.1522, 0.1526, 0.407], ["H", "2i", 0.0157, -0.0034, 0.2242], ["H", "2i", 0.0285, 0.4673, 0.2612], ["H", "2i", 0.0194, 0.0871, 0.4112], ["H", "2i", 0.0587, 0.3865, 0.4358], ["H", "2i", 0.107, 0.7352, 0.7233], ["H", "2i", 0.1628, 0.3763, 0.8809], ["H", "2i", 0.2308, 0.8381, 0.8626], ["H", "2i", 0.2367, 0.0238, 0.179], ["H", "2i", 0.2237, 0.1519, 0.4759], ["H", "2i", 0.2596, 0.9381, 0.3536], ["H", "2i", 0.2674, 0.3233, 0.2103], ["H", "2i", 0.2761, 0.4058, 0.3887], ["H", "2i", 0.2857, 0.8413, 0.5338], ["H", "2i", 0.3072, 0.3557, 0.0517], ["H", "2i", 0.3208, 0.7371, 0.1857], ["H", "2i", 0.3129, 0.9657, 0.6266], ["H", "2i", 0.3734, 0.8122, 0.0311], ["H", "2i", 0.3932, 0.143, 0.3402], ["Co", "2i", 0.3612, 0.3239, 0.678], ["C", "2i", 0.0339, 0.3353, 0.2808], ["C", "2i", 0.0464, 0.2602, 0.1045], ["C", "2i", 0.0783, 0.3295, 0.9376], ["C", "2i", 0.1141, 0.7136, 0.0847], ["C", "2i", 0.136, 0.3328, 0.3821], ["C", "2i", 0.1435, 0.7904, 0.9178], ["C", "2i", 0.1547, 0.0726, 0.2321], ["C", "2i", 0.1585, 0.3173, 0.0328], ["C", "2i", 0.2243, 0.7771, 0.0128], ["C", "2i", 0.2529, 0.0703, 0.3346], ["O", "2i", 0.188, 0.69, 0.177], ["O", "2i", 0.225, 0.9202, 0.5704], ["Cl", "2i", 0.0593, 0.2818, 0.6225], ["Cl", "2i", 0.4085, 0.1062, 0.7798], ["Cl", "2i", 0.4439, 0.5775, 0.7657], ["Cl", "2i", 0.4697, 0.708, 0.448]], "relaxed_in": "r²SCAN+rVV10", "before_relaxation": {"source": "a measured one from the Crystallography Open Database", "space_group": "P-1", "cell": {"a": 7.455, "b": 8.002, "c": 14.105, "alpha": 91.72, "beta": 96.98, "gamma": 99.19}, "sites": [["N", "2i", 0.1315, 0.2602, 0.209], ["N", "2i", 0.1528, 0.1678, 0.4059], ["H", "2i", 0.028, 0.019, 0.231], ["H", "2i", 0.031, 0.449, 0.264], ["H", "2i", 0.051, 0.113, 0.411], ["H", "2i", 0.078, 0.39, 0.426], ["H", "2i", 0.085, 0.712, 0.722], ["H", "2i", 0.146, 0.344, 0.898], ["H", "2i", 0.216, 0.82, 0.866], ["H", "2i", 0.218, 0.045, 0.191], ["H", "2i", 0.222, 0.175, 0.464], ["H", "2i", 0.249, 0.973, 0.353], ["H", "2i", 0.252, 0.317, 0.209], ["H", "2i", 0.269, 0.41, 0.385], ["H", "2i", 0.273, 0.839, 0.546], ["H", "2i", 0.281, 0.344, 0.056], ["H", "2i", 0.287, 0.741, 0.172], ["H", "2i", 0.307, 0.95, 0.616], ["H", "2i", 0.356, 0.799, 0.019], ["H", "2i", 0.365, 0.147, 0.34], ["Co", "2i", 0.3611, 0.3133, 0.6832], ["C", "2i", 0.0389, 0.3477, 0.2806], ["C", "2i", 0.044, 0.2645, 0.109], ["C", "2i", 0.076, 0.3167, 0.9456], ["C", "2i", 0.1114, 0.7198, 0.0765], ["C", "2i", 0.1411, 0.3453, 0.3799], ["C", "2i", 0.143, 0.7775, 0.9131], ["C", "2i", 0.1456, 0.0825, 0.2361], ["C", "2i", 0.1549, 0.3101, 0.0397], ["C", "2i", 0.2212, 0.7694, 0.0067], ["C", "2i", 0.2445, 0.0816, 0.3358], ["O", "2i", 0.1827, 0.7024, 0.1691], ["O", "2i", 0.2209, 0.8988, 0.5724], ["Cl", "2i", 0.0639, 0.2778, 0.6223], ["Cl", "2i", 0.409, 0.1012, 0.7836], ["Cl", "2i", 0.4508, 0.5676, 0.766], ["Cl", "2i", 0.478, 0.7232, 0.441]]}}, "measured": ["Measured at 298 K: a = 7.455 Å, b = 8.002 Å, c = 14.105 Å, α = 91.72°, β = 96.98° and γ = 99.19° (Mghandef and Boughzala, Acta Crystallographica E, 2014; COD 2239013). The relaxed volume is 5.8% smaller. In the measured cell, the relaxed fractional coordinates put every atom but H within 0.18 Å of its measured place, and every H within 0.38 Å. A measured place of H is often rough, above all where it was found with X-rays, which hardly see H and put it too near the atom that it is bonded to."], "notes_on_the_results": {"notes": ["DFT reaches this structure both by itself and after a learned potential has taken the relaxation's first steps. No distortion of lower symmetry was looked for, except any that an order of spins or orbitals brings, so the crystal may be unstable against one.", "Another state ties with parallel spins, which are shown by convention.", "The lowest orders that were compared lie within 1 meV per magnetic atom of each other, so in this method the crystal would order only below about 10 K, if at all, unless other pairs of spins couple more strongly.", "Its volume ends 6% smaller than in the measured structure from which it began. The calculation leaves out thermal and zero-point expansion.", "The strongest bonds, judged by their lengths, form separate C₁₀H₁₆ON₂, CoCl₄ and H₂O groups, and the shortest contact between those is H–O at 1.83 Å. Between atoms other than H it is N–O at 2.79 Å.", "The formation energy is relative to N₂ molecules, H₂ molecules, ferromagnetic fcc Co (lower in r²SCAN+rVV10 than its usual form), graphite, O₂ molecules and Cl₂ molecules.", "The magnetic order is undecided, since the lowest states are too close to rank with confidence.", "The gap depends on the order: in r²SCAN+rVV10 and on the same k-points, another state, with opposed spins and no net moment, has a gap that is 0.06 eV wider.", "The band gap is direct, at the zone-boundary point k = (0.5, 0, −0.5). Both edges of the gap belong to the minority spin. The valence bands are as high at Γ, to within 0.01 eV. Here k is in the reciprocal axes of the conventional cell."]}, "run_times": {"relaxation_and_ground_state": ["The learned potential PET-OMat, first guess at the structure, which DFT may not use (74 atoms): 47 s on 4 vCPUs (AMD EPYC).", "r²SCAN+rVV10 single point, 24 runs: from 12 s (74 atoms, 12 k-points, spin-polarised, light settings) to 63 s (148 atoms, 9 k-points, spin-polarised, light settings) on 16 vCPUs, summing to 12 min.", "r²SCAN+rVV10 relaxation, 6 runs (spin-polarised): from 43 s (74 atoms, 18 k-points, 2 steps) to 4.0 min (74 atoms, 12 k-points, 15 steps) on 16 vCPUs (Intel Xeon), summing to 14 min.", "r²SCAN+rVV10 single point with band energies, 2 runs (74 atoms, 64 k-points, spin-polarised): 3.0 min (bands at 59 k-points) and 4.5 min (bands at 60 k-points) on 16 vCPUs (Intel Xeon).", "Together these used 9.1 vCPU-hours."]}}